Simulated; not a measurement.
{"formula": "Ge3Ir2S3", "space_group": "R-3", "property": "large polarons", "method": {"name": "r²SCAN, by Fröhlich's model and Feynman's solution of it, from the band masses, the Born charges and the vibrations at Γ", "program": "dft", "known_error": "In our tests on six simple semiconductors and halides, the electrons' coupling lay within 20% of the value that follows from measurements in five (listed by Devreese, arXiv:cond-mat/0004497) and was half of it in CuCl (whose measured phonon we took from memory), and holes, edges of d or f bands and compounds of Pb, Bi or Po weren't tested."}, "notes": ["Spin–orbit coupling is left out. Where an edge is made of the levels of Ir, other than s levels, it can change that carrier's mass severalfold, and the other values change with the mass.", "Masses are in electron masses, at the polar phonons' energy from each band edge, and α is the Fröhlich coupling. The model leaves out short-range forces, which can trap a carrier whatever its α.", "Here k is in the reciprocal vectors of the cell that is given.", "The remaining notes are on the crystal's structure and ground state.", "The gap in r²SCAN is typically 20 to 30% too narrow, by our tests."], "caution": "Some of these results are doubtful; see the notes after them.", "values": {"electron_frohlich_coupling": 0.851, "electron_polaron_binding_meV": 25, "electron_polaron_mass_m_e": null, "hole_frohlich_coupling": 0.234, "hole_polaron_binding_meV": 6.8, "hole_polaron_mass_m_e": 0.22, "mean_longitudinal_polar_phonon_meV": 29}, "structure": {"cell": {"a": 11.768, "c": 14.482}, "sites": [["Ge", "18f", 0.0168, 0.1781, 0.3399], ["Ge", "18f", 0.0588, 0.6, 0.6027], ["Ir", "6c", 0, 0, 0.2482], ["Ir", "18f", 0.0004, 0.4987, 0.7528], ["S", "18f", 0.0251, 0.1881, 0.8348], ["S", "18f", 0.0508, 0.596, 0.0958]], "relaxed_in": "r²SCAN", "starting_structure": "a calculated one from the Open Quantum Materials Database"}, "ground_state": {"method": "r²SCAN", "program": "dft", "energy_above_hull_meV_per_atom": 0, "magnetic_order": "none"}, "notes_on_the_results": {"notes": ["ε∞ is 12.04 and ε₀ is 16.9, and 1/ε∞ − 1/ε₀, as a mean over directions, is 0.0238. The longitudinal polar modes that screen most lie between 20 and 41 meV.", "Electrons, at the zone-boundary point k = (0, 0, 1.5): the conductivity mass is 2.0, and α uses ⟨√m⟩² = 2.7, over 2 bands. Summed over the polar modes, α is 0.85, and with a mean phonon of 29 meV the length √(ħ/2mω) is 7.0 Å. The polaron is bound by 25.1 meV, and its mass is 2.5. With the band's anisotropy, the coupling adds to the polaron's mass, to first order, as α = 1.22 would in a round band. By direction and band, the masses run from about 0.79 to 9.8 or more, so one mass stands for them only roughly. Another valley at a point near k = (0.42, −0.18, 0.43), 0.07 eV further from the gap, is left out. By another interpolation of the bands, summed over the whole zone with any other valleys, the conductivity mass is about 1.8 instead, so the polaron's mass counts as no value.", "Holes, at Γ: the conductivity mass is 0.21, and α uses ⟨√m⟩² = 0.20. Summed over the polar modes, α is 0.23, and with a mean phonon of 29 meV the length √(ħ/2mω) is 25.3 Å. The polaron is bound by 6.8 meV, and its mass is 0.22.", "Each band within 0.12 eV of an edge is calculated out to 0.4 Å⁻¹ from it, and interpolated smoothly between the calculated directions. The conductivity mass is from the carriers' mean squared speed in those bands, by Boltzmann's weights. Their kT is set to two fifths of the phonons' energy, so that a parabolic band's current would be carried at that energy.", "For the coupling and the range of masses, a band is taken as a parabola in each direction, which understates α and the polaron's mass where it flattens further out. Where it doesn't reach the phonons' energy, the parabola is fitted where it comes nearest to that, and is rough. In the coupling, a split-off band counts by its Boltzmann factor at 300 K, or is left out if it's over 0.04 eV away and flat in some direction. A polaron's mass is the conductivity mass times the factor that Feynman's whole solution gives for the ellipsoid that best fits its band.", "With so narrow a calculated gap, ε∞ and a light band's mass can be far off, and the polarons' values with them."]}, "run_times": {"this_property": ["r²SCAN DFPT Γ-point phonons, permittivity and Born charges with their ground state (32 atoms, 54 k-points, further k-points of its own for the field's response): 12 s on one H100 GPU.", "r²SCAN single point with band energies, 5 runs (32 atoms, 3×3×3 k-mesh): from 13 s (bands at 19 k-points) to 47 s (bands at 77 k-points) on 16 vCPUs (AMD EPYC), summing to 2.1 min.", "Together these used 33 vCPU-minutes and 12 s of an H100."]}}